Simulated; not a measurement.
{"formula": "NdCuSi", "space_group": "P6_3/mmc", "property": "surface energy and work function", "of": {"face": "(1 0 -1 0)", "terminations": ["CuSi, with CuSi at 1.20 Å beneath it as cut", "2 Nd, with CuSi at 1.20 Å beneath it as cut"]}, "method": {"name": "r²SCAN on a slab", "program": "our DFT code", "known_error": "In our r²SCAN tests, work functions were 0.2 eV too low on average and up to 0.7 (37 faces of 16 crystals), and five elements' mean surface energies within 21% of measurement; compounds' are untested."}, "notes": ["The surface stress is rough: in our test on one face of a metal, it went from 0.8 to 1.9 N/m with the mesh and the thickness.", "The cut breaks 17.8 Nd–Cu (3.15 Å), 17.8 Nd–Si (3.15 Å) and 5.9 Cu–Si (2.40 Å) bonds per nm², for the two new faces together.", "The slab's two sides differ, so its energy and stress are their means, and any pair of numbers is in the order of the terminations.", "The slab is bare and stoichiometric. A learned potential (PET-OMat) chose its cut and starting positions, from which r²SCAN relaxed it, with its middle held. A reconstruction may have been missed, and no other thickness was tried.", "The remaining notes are on the crystal's structure and ground state.", "Nd is calculated as trivalent, with its 4f electrons held in the core, so their moment and levels are left out. Its PAW file is pslibrary's, regenerated with an added f projector that was set by agreement with VASP."], "caution": "The crystal's structure or ground state is in some doubt; see the notes after the results.", "structure": {"cell": {"a": 4.162, "c": 8.121}, "sites": [["Nd", "2a", 0, 0, 0], ["Cu", "2c", "1/3", "2/3", 0.25], ["Si", "2d", "1/3", "2/3", 0.75]], "relaxed_in": "r²SCAN", "starting_structure": "a measured one from the Crystallography Open Database", "slab": {"atoms": 24, "thickness_A": 14.4, "surface_cell": {"a": 4.16, "b": 8.12, "gamma": 90.0}}}, "values": {"mean_surface_energy_J_per_m2": 1.78, "work_function_eV": [4.6, 2.66], "mean_tensile_surface_stress_averaged_over_directions_N_per_m": 1.1, "outer_atoms_move_out_from_slab_middle_A": [{"Cu": -0.28, "Si": -0.23}, {"Nd": -0.23}]}, "ground_state": {"method": "r²SCAN", "program": "our DFT code", "energy_above_hull_meV_per_atom": 0, "magnetic_order_without_4f_moments": "none"}, "notes_on_the_results": {"notes": ["Relaxing forms new Cu–Si bonds of 2.49 Å in place of severed ones.", "Another cut of this face gives 1.67 J/m².", "The remaining notes are on the crystal's structure and ground state.", "Learned potentials relaxed some other structures of this formula and put them higher, and DFT didn't calculate them, so one may still be lower."]}, "run_times": {"this_property": ["The learned potential PET-OMat, first guess at the structure, which DFT may not use (6 atoms): 10 s on 4 vCPUs (AMD EPYC).", "The learned potential PET-OMat, screening and relaxations of candidate slabs, 3 runs (at most 112 atoms): from 55 s (1 face) to 3.5 min (13 faces) on 16 vCPUs (AMD EPYC), summing to 5.3 min.", "Our DFT code, r²SCAN relaxation in a fixed cell, 5 runs (cell with vacuum): from 19 s (12 atoms, 81 k-points, 6 steps) to 52 s (24 atoms, 45 k-points, 7 steps) on 16 vCPUs, summing to 3.2 min.", "Our DFT code, r²SCAN single point, 5 runs: from 25 s (12 atoms, 832 k-points) to 70 s (24 atoms, 91 k-points, cell with vacuum) on 16 vCPUs (AMD EPYC), summing to 3.4 min.", "Our DFT code, r²SCAN single point, 4 runs: from 11 s (6 atoms, 1,352 k-points) to 61 s (6 atoms, 1,625 k-points) on 4 vCPUs (AMD EPYC), summing to 2.4 min.", "Together these used 3.4 vCPU-hours.", "These runs were for 5 cuts of its faces together."]}}